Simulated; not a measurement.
{"step": "Cu(acac)2* → Cu(CH3C(O)CHC(CH2)O)(acac)* + H*", "covered_by": "acac*, 3 in the cell, or 1.6 a nm²", "abbreviations": {"acac": "acetylacetonate, C5H7O2"}, "face": "θ-CuAl₂(001)", "about": "Part of a network of reactions for the thermal atomic layer deposition of CuAl2 on itself. The slab was cut from the crystal at rev-vdW-DF2's lattice (a = 6.044, c = 4.870 Å), and is 7.1 Å thick, with its lowest 55% of atoms held and Al outermost. In rev-vdW-DF2 it had the lowest surface energy of 29 endings of 9 low-index faces that aren't polar, each in its smallest cell, at chemical potentials midway between those of the film's equilibria with its two neighbouring solids. In rev-vdW-DF2's tests of this slab with Cl, CO and an adatom, a finer k-mesh than the energies' moved an energy of adsorption by up to 0.07 eV (5.8%), a wider cell (where the site was the same) by 0.02 eV (1.8%), and more held layers by 0.10 eV (8.0%), where the percentages are of those energies' mean size. The film is taken to be this form of the crystal, though it may grow in another, or be amorphous.", "method": "Plane-wave PAW DFT in our DFT code. rev-vdW-DF2 made the structures and vibrations, from starts that learned potentials proposed, and r²SCAN+rVV10, optB88-vdW and RPBE are single points on those structures. optB88-vdW is close kin to rev-vdW-DF2, so their agreement shows little. RPBE has no dispersion, so it binds large fragments too weakly, to the slab and to each other. A star marks what is adsorbed. Energies are electronic, with no zero-point energy unless they say so. PET-MAD ran with D3 dispersion. The slab is Al80Cu30, with its lowest 60 atoms held, in a cell of 1.83 nm² by 25 Å, with a dipole correction. Its k-mesh is 2×2 shifted for structures and 3×3 for energies, which are extrapolated from a Gaussian smearing of 0.2 eV. Each energy had a search for lower electronic states. rev-vdW-DF2's also tested for a magnet, and the other methods have spin only where it found one. In a bond or a structure the slab's atoms are marked (s) and the layer's (l), and z is from the slab's highest atom under the layer alone. Atoms count as bonded within 1.22 times the sum of their covalent radii plus 0.1 Å, and hollows of different stacking aren't told apart. Wavenumbers are with the slab held still, so by the reduced mass the stretch of a bond to one of its atoms is too low, by up to about half where that atom is much the lighter. The layer is held still too, so the stretch of a heavy atom's bond to one of its light atoms can be several times too low. The layer's copies are spectators, and whatever the equation names is added to them. Every structure has that same count, which stay whole on the slab but are arranged anew, and its energy is taken against the layer alone, as its own search arranged it, which needn't be the lowest way. What is added can squeeze the spectators into the rest of a small cell, which can cost more than on a wide face at this coverage. Only a metal atom that is added, bare or in a complex, may bond to spectators, and not if one of its ligands is their like. Any other bond to one counts as another species, and so as another step. Whether such a layer would form, or last at a process's temperature, isn't tested here. Each reactant and product is at its lowest found, in a cell of its own with the whole layer. But Cu(acac)2* was sought by landing the free molecule, so a lower form may lie behind a barrier. A path may pass through such a form, and the values still count from the given one.", "the_layer_alone_in_rev-vdW-DF2": {"copies_by_their_bonds": {"C to 1 Al; O to 2 Al (×2)": 2, "C to 1 Al; O to 1 Al; O to 2 Al": 1}, "it_rebuilds_the_face": "It moves atoms of the slab by up to about 0.9 Å."}, "search": "The learned potential PET-MAD began 18 scans and 40 guesses with the bonds half made, tried tops in 64 further arrangements of the spectators, and refined the lowest. A further search put DFT's top on the clean face among the spectators. DFT tried only the lowest few paths, and a lower one may exist. Moves between sites, of the spectators too, are taken to be faster than the step.", "known_errors": ["Against 15 barriers of small molecules on Ru, Rh, Ir and NiAl, derived from measurements (three are those of functionals that match molecular beams, one of them RPBE), the mean absolute error was 0.41 eV (46% of the mean size) in rev-vdW-DF2, 0.50 (55%) in r²SCAN+rVV10, 0.35 (39%) in optB88-vdW and 0.16 (18%) in RPBE. On average rev-vdW-DF2 put the 7 from the gas 0.56 eV (77%) too low, the 5 splittings on the surface 0.29 eV (31%) too low and the 3 recombinations 0.28 eV (22%) too high. In rev-vdW-DF2, 29 differences between them of over 0.2 eV (0.87 on average) were 58% off, and 86% had the right sign. So rev-vdW-DF2 missed our pass mark (0.2 eV and 25%, with differences under 50% off and 85% right in sign). RPBE met it. Trends between faces are barely tested. No measured case had a halogen, a precursor or a large ligand, or was on Mo or a silicide.", "In all 26 whole reactions that were checked against tabulated enthalpies (of metal halides, carbonyls and RuO₄), all four methods put the way from the gaseous precursor to the film too far uphill, by a mean 1.6 to 1.9 eV a molecule (47% to 57% of the mean size). Their spread doesn't show this error, and how it's shared among the steps is unknown.", "That check is of clean faces. Among spectators only two values were checked, water's binding among O on Ru and CO's barrier to burning among O on Rh (with 0.44 of a layer, against the measured 0.5), and the mean absolute error was 0.18 eV (20% of the mean size) in rev-vdW-DF2, 0.33 (37%) in r²SCAN+rVV10, 0.18 (21%) in optB88-vdW and 0.27 (30%) in RPBE. These are too few for a pass.", "A lower arrangement may exist. A fragment that is no step's reactant has seldom had such a start.", "Of 161 random states and tops on covered faces, a search twice as long from another seed found one lower by over 0.1 eV for 29 (18%), by 1.12 eV at most, and only a higher one for 25. It found one for 1 of the 2 that had none.", "In 14 random cases with no spin in the narrower cells, VASP's r²SCAN+rVV10 gave the saddles' heights over their two ends within 0.008 eV of this program's on average (1.0% of their mean size), and 0.04 eV at worst."], "outcome": "The top is a saddle that was converged on DFT's forces, with a negative curvature along its mode. DFT relaxations from its two sides gave the structures before and after it. Those could stop at 0.05 eV/Å, so either may be a shelf and no true minimum.", "top_above_the_reactants_eV": {"covered": {"rev-vdW-DF2": 1.08, "r²SCAN+rVV10": 1.16, "optB88-vdW": 1.05, "RPBE": 1.38, "range": "0.33 eV, 28% of their mean size (0.11 eV without RPBE)"}, "clean": {"rev-vdW-DF2": 1.11, "r²SCAN+rVV10": 1.38, "optB88-vdW": 1.16, "RPBE": 0.87}}, "top_above_the_free_molecule_eV": {"covered": {"rev-vdW-DF2": -3.03, "r²SCAN+rVV10": -3.03, "optB88-vdW": -3.48, "RPBE": 0.67, "range": "4.15 eV, 163% of their mean size (0.45 eV without RPBE)", "signs": "differ, but only by RPBE's"}, "clean": {"rev-vdW-DF2": -3.51, "r²SCAN+rVV10": -3.36, "optB88-vdW": -3.79, "RPBE": -1.34}}, "rise_of_the_top_from_the_clean_face_eV": {"rev-vdW-DF2": 0.48, "r²SCAN+rVV10": 0.33, "optB88-vdW": 0.31, "RPBE": 2.01, "range": "1.70 eV, 217% of their mean size (0.17 eV without RPBE)", "signs": "agree"}, "entrance": "PET-MAD pressed the molecule through the layer onto the slab and lifted it off in several ways, and DFT relaxed only the highest point of the lowest one or two, with the height of its centre held and springs that keep its bonds from stretching far, which can raise it. A point whose layer then moved by over 0.8 Å is passed over, so the easiest way in may be lower. It lay 4.2 Å from the slab, and at -0.28 eV against the free molecule in rev-vdW-DF2. So no clear barrier over the gas was seen, but the potential may hide one further in. The layer moved by up to 0.7 Å in that relaxation, so a point further in may lie higher.", "rates": {"about": "By transition-state theory, at kT/h over the highest in free energy of the top and the two sides, with no tunnelling, diffusion or count of equivalent paths. Where two fragments meet, a constant is per site, and is to be multiplied by both coverages. The adsorbate's atoms vibrate harmonically on a rigid slab, with imaginary modes and those under 50 cm⁻¹ raised to that, which understates the entropy of what is loosely bound. They leave out the layer's own vibrations and the entropy of its arrangements. The products apart have no energy here, so no rise to them is counted.", "°C": [200, 300, 400], "forward": {"rev-vdW-DF2_zero_point_change_to_the_top_eV": -0.18, "rev-vdW-DF2_prefactor_over_the_top_at_300_°C_per_s": "9.3e+11", "log10_rate_constant_per_s": {"rev-vdW-DF2": [2.3, 4.0, 5.3], "r²SCAN+rVV10": [1.5, 3.4, 4.7], "optB88-vdW": [2.7, 4.3, 5.5], "RPBE": [-0.9, 1.4, 3.0], "range": [3.6, 2.9, 2.5], "range_without_RPBE": [1.2, 0.9, 0.8]}}, "from_the_gas": {"about": "Of an ideal gas that is trapped at every collision, and then either leaves or takes this step, on 15 sites a nm². It assumes a free way to where the path begins, which may be a ready hole in the layer, so the real chance may be orders of magnitude lower.", "collisions_per_site_and_s_at_10_Pa": [5000.0, 4500.0, 4200.0], "log10_chance_per_collision_if_the_way_in_is_free": {"rev-vdW-DF2": [0.0, 0.0, 0.0], "r²SCAN+rVV10": [0.0, 0.0, 0.0], "optB88-vdW": [0.0, 0.0, 0.0], "RPBE": [-14.4, -13.5, -12.7], "range": [14.4, 13.5, 12.7], "range_without_RPBE": [0.0, 0.0, 0.0]}}}, "in_rev-vdW-DF2": {"apart": {"Cu(acac)2*": "Cu to 4 Al and 1 Cu; C to 2 Al; O to 2 Al; C to 1 Al; O to 1 Al (×2)"}, "along_the_path": {"before": {"eV_against_the_top_on_the_structures_mesh": -1.13, "parting_C16–H17_Å": 1.1, "bonded": "Cu to 4 Al and 1 Cu; C to 2 Al; O to 2 Al; C to 1 Al; O to 1 Al (×2)"}, "top": {"eV_against_the_top_on_the_structures_mesh": 0.0, "parting_C16–H17_Å": 1.67, "bonded": "Cu to 4 Al and 1 Cu; C to 2 Al; O to 2 Al; C to 1 Al; H to 1 Al; O to 1 Al (×2)"}, "after": {"eV_against_the_top_on_the_structures_mesh": -0.47, "parting_C16–H17_Å": 3.2, "bonded": "Cu to 4 Al and 1 Cu; C to 2 Al; O to 2 Al; C to 1 Al; H to 1 Al; O to 1 Al (×2)"}}, "at_the_top": {"bonds_to_the_slab_Å": {"Cu1–Cu(s)": [2.42], "Cu1–Al(s)": [2.53, 2.64, 2.67, 2.72], "C6–Al(s)": [2.06, 2.42], "O7–Al(s)": [1.8, 1.89], "C8–Al(s)": [2.12], "H17–Al(s)": [1.8], "O21–Al(s)": [1.82], "O29–Al(s)": [1.82]}, "own_bonds_Å": {"C2–C6": 1.52, "C6–O7": 1.52, "C6–C8": 1.54, "C8–C10": 1.46, "C10–C11": 1.5, "Cu1–O15": 1.96, "C10–O15": 1.26, "C16–C20": 1.39, "Cu1–O21": 2.17, "C20–O21": 1.36, "C20–C22": 1.44, "C22–C24": 1.37, "C24–C25": 1.5, "C24–O29": 1.34}, "bader_charge_e": -4.24, "bader_charges_e": {"Cu1": 0.08, "C2": 0.03, "C6": -0.2, "O7": -1.43, "C8": -0.48, "C10": 0.82, "C11": -0.01, "O15": -1.13, "C16": -0.06, "C20": 0.53, "O21": -1.34, "C22": -0.04, "C24": 0.59, "C25": 0.02, "O29": -1.34}, "work_function_eV": {"the_layer_alone": 3.51, "with_it": 3.33}, "wavenumbers_cm-1": "979i 73 86 89 92 106 116 125 134 143 146 163 177 182 193 195 238 246 259 263 284 296 307 341 346 402 415 439 474 478 511 512 542 582 608 614 639 700 727 746 795 797 875 904 916 928 945 981 992 1002 1006 1006 1027 1041 1075 1109 1160 1188 1284 1308 1311 1334 1338 1347 1366 1402 1410 1420 1422 1425 1437 1481 1508 1562 2903 2912 2917 2959 2963 2979 2986 2995 3024 3041 3053 3076 3147", "to_the_nearest_spectators_Å": ["H9–O(l) 2.53", "H18–C(l) 2.69", "Cu1–O(l) 3.26"], "structure_Å": "Cu1 0.00 0.00 0.56; C2 -2.07 3.59 2.29; H3 -2.89 3.65 3.01; H4 -1.78 4.62 2.02; H5 -1.20 3.11 2.77; C6 -2.50 2.81 1.06; O7 -1.30 2.76 0.14; C8 -2.83 1.32 1.32; H9 -3.92 1.21 1.44; C10 -2.14 0.57 2.36; C11 -2.91 0.15 3.58; H12 -3.48 0.99 4.00; H13 -2.24 -0.28 4.33; H14 -3.64 -0.62 3.27; O15 -0.94 0.18 2.28; C16 4.08 -1.18 2.02; H17 5.21 -1.05 0.79; H18 4.00 -2.26 1.87; H19 4.77 -0.85 2.79; C20 2.96 -0.38 1.81; O21 1.93 -0.86 1.06; C22 2.89 0.93 2.40; H23 3.59 1.11 3.21; C24 2.06 1.97 2.06; C25 2.06 3.26 2.82; H26 1.06 3.45 3.24; H27 2.28 4.10 2.13; H28 2.79 3.26 3.64; O29 1.22 1.95 1.03; Cu(s) 0.00 -0.01 -1.85; Al(s) -1.94 1.14 -0.60; Al(s) 1.54 1.82 -0.76; Al(s) -1.18 -1.93 -0.84; Al(s) 1.93 -1.27 -0.71; Al(s) -3.94 3.64 -0.16; Al(s) -0.84 4.10 -0.97; Al(s) 6.43 -1.04 -0.54; O(l) -5.55 2.87 0.44; C(l) 2.62 -4.56 1.67; O(l) -2.71 -1.79 0.26"}}, "doubts": ["Some of these results are doubtful; see the notes after them."], "notes_on_the_results": {"doubts": ["Cu(acac)2*, with the layer, moves an atom of the slab by about 0.96 Å, so it doesn't simply lie on the face as that was cut.", "In rev-vdW-DF2 1 of 6 starts of Cu(acac)2* didn't stay as they were. The lowest of those became Cu(acac)* + acac*, 0.69 eV below the given state, which may be short-lived.", "On PET-MAD 10 of 56 starts of Cu(acac)2* broke up, so it may split where it reaches the slab, as most of those starts put it in a ready hole in the layer. Its state is only the lowest that stayed whole.", "Cu(acac)2* on the clean face moves an atom of the slab by 0.89 Å, so it doesn't simply lie on the face as that was cut.", "On PET-MAD 29 of 64 starts of Cu(acac)2* on the clean face broke up, so it may split as it lands. Its state is only the lowest that stayed whole.", "The top, with the layer, moves an atom of the slab by about 0.96 Å, so it doesn't simply lie on the face as that was cut."]}, "run_times": ["a search for a fragment's layers with the learned potential PET-MAD (250 atoms): 6,349 s on 16 vCPUs (AMD EPYC).", "anneals by molecular dynamics, and relaxations with a learned potential, and not DFT (152 atoms): 134 s on one shared H100.", "relaxations with a learned potential, and not DFT (152 atoms): 2 s on one shared H100.", "rev-vdW-DF2 relaxation of a slab in our DFT code, 5 runs (152 atoms): 140 to 327 s each on 16 vCPUs (AMD EPYC).", "rev-vdW-DF2 single point on a slab in our DFT code, with a search for lower electronic states, 4 runs (152 to 181 atoms): 108 to 527 s each on 16 vCPUs (AMD EPYC).", "a search for a fragment's poses with the learned potential PET-MAD (139 atoms): 1,261 s on 16 vCPUs (AMD EPYC).", "a search for a step's saddles with the learned potential PET-MAD, 3 runs (139 to 181 atoms): 1,636 to 4,341 s each on 16 vCPUs (AMD EPYC).", "a search for a fragment's poses among spectators with the learned potential PET-MAD (181 atoms): 2,366 s on 16 vCPUs (Intel Xeon).", "rev-vdW-DF2 search for a saddle and its ends in our DFT code, with the learned potential PET-MAD choosing the steps, 2 runs (181 atoms): 893 to 1,524 s each on 16 vCPUs (AMD EPYC, Intel Xeon).", "r²SCAN+rVV10 single point on a slab in our DFT code, with a search for lower electronic states, 2 runs (152 to 181 atoms): 207 to 294 s each on 16 vCPUs (AMD EPYC).", "optB88-vdW single point on a slab in our DFT code, with a search for lower electronic states, 2 runs (152 to 181 atoms): 90 to 308 s each on 16 vCPUs (AMD EPYC, Intel Xeon).", "RPBE single point on a slab in our DFT code, with a search for lower electronic states, 2 runs (152 to 181 atoms): 79 to 99 s each on 16 vCPUs (AMD EPYC, Intel Xeon).", "rev-vdW-DF2 force constants of an adsorbate by finite differences in our DFT code, 5 runs (181 atoms): 880 to 3,537 s each on 16 vCPUs (AMD EPYC, Intel Xeon)."]}